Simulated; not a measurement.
{"material": "amorphous Si₅₉Mg₂₈Zr₈Y₅ oxynitride with 15% N", "family": "silicate glasses and oxynitrides", "design": {"base": "Si", "second": "Zr", "second_percent": 8, "third": "Mg", "third_percent": 28, "fourth": "Y", "fourth_percent": 5, "nitrogen": 15}, "nominal_atomic_percent": {"Mg": 10.87, "N": 9.18, "O": 52.01, "Si": 22.9, "Y": 1.94, "Zr": 3.1}, "method": "One cell of this glass, which learned potentials quenched from the melt and DFT then relaxed. One cell's values scatter about the glass's. Springs kept the hot anions from pairing. So fast a quench leaves more disorder than a real glass has, and the composition may really crystallise or unmix. VASP then calculated the cells in r²SCAN+rVV10 at one k-point, without spin. A cell counts as relaxed if no force is over 0.15 eV/Å. A learned potential proposes how the ions follow a strain or a field, and directions in which it slides are pinned. That can leave one cell's modulus a fifth too high. The moduli are Voigt's averages, an upper bound. Neighbours are counted within 1.32 times the cation's usual distance to its three nearest anions, and their means are over the cations. The mean bond length averages each kind of bond's median. The formation energy is from the elements' crystals and molecules, whose runs had their own cutoff and k-meshes, with no correction. The electrons' responses are plain r²SCAN's. The spectrum is of independent electrons on a finer mesh, with the empty bands raised by HSE06's shift. Tauc's line is fitted where α is 30,000 to 200,000 per cm, and no gap is given where it ends well below the cells' lowest transitions. The index is at 633 nm, from ε∞ in a finite field, with that spectrum's dispersion.", "check_against_measurements": {"summary": "Against measurements on dense films and bulk glasses of oxides and oxynitrides, this method's mean error, and its root-mean-square error in a change, were: density 1% low and 5% (45 cases); Young's modulus 18% low and 21% (29 cases); index 1% high and 3% (34 cases); dielectric constant κ 3% low and 37% (76 cases); Tauc gap 13% low and 23% (31 cases, and 1 with no value). Over amorphous materials of all sorts, they were 1% high and 2% for 50 bond lengths, and 1% high and 13% for 53 coordination numbers. No formation energy or thermal conductivity was compared.", "properties": {"density": {"bar": "met", "least_change_taken_as_resolved": "12%"}, "Young's modulus": {"bar": "missed, with an error in a change of 21% (23% among films), against a bar of 11% and 64% for predicting no change", "least_change_taken_as_resolved": "26%"}, "refractive index": {"bar": "missed, with an error in a change of 4.1% among films, against a bar of 3.5% and 19% for predicting no change", "least_change_taken_as_resolved": "7%"}, "dielectric constant κ": {"bar": "missed, with an error in a change of 37% (45% among films), against a bar of 15% and 90% for predicting no change", "least_change_taken_as_resolved": "45%"}, "Tauc gap": {"bar": "missed, with an error in a change of 23%, against a bar of 9% and 39% for predicting no change", "least_change_taken_as_resolved": "26%"}, "mean bond length": {"bar": "missed, with an error in a change of 2.7% among films, against a bar of 2% and 22% for predicting no change", "least_change_taken_as_resolved": "4%"}, "mean coordination number": {"bar": "missed, with an error in a change of 13% (15% among films), against a bar of 10% and 69% for predicting no change", "least_change_taken_as_resolved": "17%"}}}, "atoms_in_the_cell": {"Mg": 11, "N": 10, "O": 53, "Si": 24, "Y": 2, "Zr": 3}, "density_g_per_cm3": 3.012, "youngs_modulus_gpa": 109.516, "mean_coordination": 4.425, "mean_bond_length_angstrom": 1.857, "formation_energy_ev_per_atom": -2.754, "static_dielectric_constant": 7.042, "refractive_index": 1.691, "tauc_gap_ev": 5.356, "bulk_modulus_gpa": 86.289, "shear_modulus_gpa": 42.499, "electronic_dielectric_constant": 2.804, "hse06_gap_between_levels_at_gamma_ev": 4.961, "failures": [], "structure_from_the_learned_potential": {"cubic_cell_side_angstrom": 10.965, "positions_angstrom": {"Mg": [[6.89, 4.116, 2.349], [2.907, 4.628, 7.583], [3.696, 1.261, 9.743], [9.727, 3.554, 2.603], [10.106, 1.583, 4.644], [1.273, 6.767, 5.033], [10.418, 6.282, 2.579], [7.935, 8.921, 8.33], [3.467, 10.876, 2.185], [9.3, 10.453, 10.682], [0.982, 1.709, 0.111]], "N": [[9.697, 5.246, 6.829], [6.297, 1.493, 7.041], [2.894, 2.675, 0.224], [4.765, 0.792, 0.481], [7.663, 6.232, 5.189], [5.46, 3.521, 0.952], [6.033, 5.102, 9.696], [6.604, 4.301, 7.099], [2.835, 9.597, 3.804], [0.074, 10.516, 3.928]], "O": [[7.804, 9.733, 4.184], [4.113, 3.301, 6.66], [5.033, 6.051, 5.642], [1.665, 1.62, 7.748], [4.789, 10.75, 5.467], [9.484, 7.624, 3.799], [6.047, 10.2, 2.267], [9.813, 1.522, 10.837], [1.968, 0.284, 10.04], [2.686, 4.542, 3.58], [7.118, 7.654, 2.706], [10.935, 5.428, 4.54], [10.064, 2.496, 7.994], [1.983, 0.178, 5.722], [1.116, 4.099, 7.755], [1.599, 9.883, 7.921], [3.234, 4.974, 9.576], [3.438, 9.088, 9.519], [0.286, 2.929, 5.701], [2.519, 5.337, 1.01], [8.62, 10.793, 8.785], [10.67, 7.336, 0.946], [9.102, 8.159, 6.646], [7.354, 2.565, 10.076], [8.473, 5.44, 2.666], [5.811, 9.399, 10.784], [3.802, 8.433, 6.161], [6.319, 9.79, 7.529], [5.046, 2.796, 9.059], [1.539, 0.328, 1.754], [0.735, 8.641, 5.426], [6.059, 4.153, 4.253], [0.794, 3.913, 10.334], [8.202, 2.897, 1.578], [0.899, 8.826, 10.327], [4.55, 7.09, 10.73], [1.481, 6.812, 2.955], [3.994, 1.87, 2.742], [10.299, 10.149, 1.399], [9.159, 3.406, 4.569], [3.902, 0.344, 7.787], [7.595, 0.394, 0.494], [9.292, 0.359, 5.997], [2.57, 6.134, 6.374], [4.447, 6.606, 8.092], [5.35, 8.585, 4.136], [10.417, 1.73, 2.696], [7.58, 6.692, 7.891], [8.527, 4.678, 9.271], [3.425, 9.091, 1.127], [10.856, 6.612, 9.333], [0.338, 4.57, 2.125], [9.186, 8.579, 9.971]], "Si": [[4.573, 5.979, 9.589], [6.072, 10.757, 0.724], [8.661, 6.577, 6.581], [0.551, 2.673, 7.287], [0.03, 0.27, 2.375], [5.983, 3.479, 10.325], [1.955, 9.746, 9.501], [3.983, 6.885, 6.546], [5.424, 0.005, 6.979], [1.772, 5.239, 2.463], [10.171, 4.352, 5.422], [2.327, 4.211, 10.818], [8.12, 6.725, 3.599], [1.46, 9.933, 4.724], [6.624, 9.091, 3.306], [5.527, 2.941, 7.43], [7.226, 5.197, 8.483], [4.152, 9.362, 4.848], [6.384, 5.139, 5.531], [4.288, 2.305, 1.17], [8.316, 1.933, 0.313], [10.511, 7.782, 10.377], [2.325, 0.213, 7.277], [4.325, 8.693, 10.823]], "Y": [[4.03, 3.241, 4.388], [1.326, 8.719, 1.74]], "Zr": [[10.448, 4.769, 8.895], [8.416, 1.212, 7.562], [9.574, 9.364, 5.014]]}}, "structure_relaxed_by_dft": {"cubic_cell_side_angstrom": 10.949, "positions_angstrom": {"Mg": [[6.881, 4.105, 2.356], [2.903, 4.622, 7.559], [3.688, 1.276, 9.72], [9.711, 3.553, 2.601], [10.064, 1.584, 4.636], [1.265, 6.76, 5.038], [10.41, 6.27, 2.586], [7.92, 8.887, 8.33], [3.447, 10.874, 2.16], [9.283, 10.42, 10.668], [0.982, 1.703, 0.115]], "N": [[9.671, 5.229, 6.829], [6.298, 1.483, 7.041], [2.886, 2.674, 0.228], [4.749, 0.788, 0.472], [7.655, 6.227, 5.181], [5.456, 3.512, 0.958], [6.024, 5.098, 9.682], [6.59, 4.299, 7.091], [2.84, 9.595, 3.789], [0.084, 10.495, 3.917]], "O": [[7.802, 9.733, 4.17], [4.106, 3.286, 6.655], [5.029, 6.059, 5.629], [1.677, 1.627, 7.736], [4.788, 10.752, 5.454], [9.479, 7.614, 3.793], [6.043, 10.18, 2.251], [9.81, 1.51, 10.813], [1.973, 0.292, 10.017], [2.699, 4.524, 3.569], [7.12, 7.646, 2.685], [10.918, 5.417, 4.537], [10.046, 2.489, 7.988], [1.988, 0.189, 5.713], [1.113, 4.098, 7.737], [1.57, 9.873, 7.906], [3.228, 4.963, 9.552], [3.415, 9.058, 9.492], [0.276, 2.918, 5.693], [2.52, 5.34, 1.001], [8.605, 10.759, 8.783], [10.669, 7.313, 0.952], [9.107, 8.147, 6.644], [7.348, 2.557, 10.05], [8.47, 5.425, 2.66], [5.794, 9.386, 10.747], [3.799, 8.442, 6.154], [6.311, 9.753, 7.511], [5.04, 2.79, 9.052], [1.517, 0.335, 1.737], [0.749, 8.631, 5.421], [6.042, 4.138, 4.25], [0.791, 3.907, 10.312], [8.196, 2.899, 1.566], [0.874, 8.839, 10.324], [4.529, 7.074, 10.721], [1.485, 6.8, 2.963], [3.983, 1.854, 2.734], [10.255, 10.124, 1.408], [9.132, 3.4, 4.566], [3.902, 0.334, 7.78], [7.581, 0.396, 0.487], [9.282, 0.351, 5.994], [2.567, 6.138, 6.369], [4.45, 6.612, 8.082], [5.358, 8.577, 4.137], [10.381, 1.728, 2.697], [7.569, 6.689, 7.878], [8.52, 4.687, 9.285], [3.407, 9.084, 1.117], [10.868, 6.613, 9.311], [0.346, 4.559, 2.12], [9.155, 8.545, 9.97]], "Si": [[4.568, 5.968, 9.573], [6.057, 10.74, 0.709], [8.652, 6.57, 6.571], [0.549, 2.669, 7.279], [0.012, 0.27, 2.373], [5.981, 3.48, 10.317], [1.939, 9.735, 9.486], [3.981, 6.892, 6.538], [5.425, 10.948, 6.97], [1.782, 5.229, 2.461], [10.145, 4.346, 5.421], [2.326, 4.205, 10.8], [8.112, 6.716, 3.591], [1.47, 9.926, 4.713], [6.624, 9.08, 3.291], [5.523, 2.932, 7.424], [7.219, 5.192, 8.475], [4.154, 9.36, 4.833], [6.372, 5.134, 5.524], [4.283, 2.3, 1.165], [8.311, 1.927, 0.302], [10.496, 7.769, 10.369], [2.324, 0.211, 7.27], [4.309, 8.675, 10.798]], "Y": [[4.021, 3.201, 4.385], [1.321, 8.71, 1.76]], "Zr": [[10.436, 4.77, 8.893], [8.41, 1.204, 7.565], [9.567, 9.352, 5.015]]}}, "run_times": ["melt and quench on the learned potential PET-MAD-S 1.6 (with VASP's single points, to correct its pressure), 6 runs (98 to 103 atoms): 5,332 to 7,628 s each on 4 vCPUs (AMD EPYC).", "r²SCAN+rVV10 relaxation in VASP, 6 runs (98 to 103 atoms): 215 to 417 s each on 16 vCPUs (AMD EPYC, Intel Xeon).", "r²SCAN response to a field in VASP, 4 runs (98 to 103 atoms): 1,210 to 3,210 s each on 16 vCPUs (AMD EPYC).", "r²SCAN+rVV10 force constants in VASP, 4 runs (98 to 103 atoms): 590 to 845 s each on 16 vCPUs (AMD EPYC, Intel Xeon).", "r²SCAN+rVV10 elastic constants in VASP, 6 runs (98 to 103 atoms): 575 to 919 s each on 16 vCPUs (AMD EPYC).", "HSE06 levels in VASP, 4 runs (98 to 103 atoms): 138 to 274 s each on 16 vCPUs (AMD EPYC, Intel Xeon).", "r²SCAN optical spectrum in VASP, 4 runs (98 to 103 atoms): 423 to 768 s each on 16 vCPUs (AMD EPYC, Intel Xeon).", "r²SCAN response to a field in VASP (again, by damped steps, as the Born charges had missed their sum rule) (103 atoms): 2,759 s on 16 vCPUs (AMD EPYC)."]}